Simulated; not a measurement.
{"formula": "Ta5Nb2Ni6", "space_group": "R-3m", "property": "electric field gradients and quadrupole couplings", "method": {"name": "r²SCAN", "program": "our DFT code", "known_error": "In our tests on 74 crystals, 83 quadrupole couplings of various elements lay typically 10% from the measured ones, and within 25% four times in five, though small ones can be far off."}, "notes": ["The gradients are for atoms at rest. Vzz is the tensor's principal value of largest size. A coupling is the size of eQVzz/h, for the isotope's tabulated quadrupole moment Q (Stone, IAEA, INDC(NDS)-0833, 2021). A site's number counts its element's sites in the structure's order.", "Spin–orbit coupling is left out, which can move the gradients at and beside Ta. In our tests it moved some heavy elements' by next to nothing, and Bi's in Bi₂Se₃ by over half.", "The gradient at Ni is less sure than the known error says. In our repeats of gradients over 0.3 × 10²¹ V/m² that passed our other checks, our DFT code's and VASP's sizes differed by over a quarter at 17 of 48 sites of Ni and 12 of 44 of Ir, against 4% of all others."], "caution": "Some of these results are doubtful; see the notes after them.", "values": {"sites": {"Ta1": {"Vzz_1e21_V_per_m2": -13.4, "asymmetry": 0.0, "isotope": "181Ta", "quadrupole_coupling_size_MHz": 1028, "highest_NQR_line_MHz": 220}, "Ta2": {"Vzz_1e21_V_per_m2": -15.2, "asymmetry": 0.0, "isotope": "181Ta", "quadrupole_coupling_size_MHz": 1163, "highest_NQR_line_MHz": 249}, "Ta3": {"Vzz_1e21_V_per_m2": 10.3, "asymmetry": 0.0, "isotope": "181Ta", "quadrupole_coupling_size_MHz": 788, "highest_NQR_line_MHz": 169}, "Nb": {"Vzz_1e21_V_per_m2": -2.75, "asymmetry": 0.0, "Vzz_axis": "along c (towards a neighbouring Ta)", "isotope": "93Nb", "quadrupole_coupling_size_MHz": 21.3, "highest_NQR_line_MHz": 3.54}, "Ni": {"Vzz_1e21_V_per_m2": 0.79, "asymmetry": 0.56, "isotope": "61Ni", "quadrupole_coupling_size_MHz": 3.09, "highest_NQR_line_MHz": 1.63}}}, "structure": {"cell": {"a": 4.892, "c": 26.84}, "sites": [["Ta", "3a", 0, 0, 0], ["Ta", "6c", 0, 0, 0.1645], ["Ta", "6c", 0, 0, 0.4506], ["Nb", "6c", 0, 0, 0.3454], ["Ni", "18h", 0.1639, 0.8361, 0.7454]], "relaxed_in": "r²SCAN", "starting_structure": "a guess, made by putting other elements into another crystal's structure, and relaxing or resizing it with learned potentials"}, "ground_state": {"method": "r²SCAN", "program": "our DFT code", "energy_above_hull_meV_per_atom": 0, "magnetic_order": "none"}, "notes_on_the_results": {"notes": ["By Löwdin's projections, Nb's d orbitals hold 4.45 electrons, and dxy + dx²−y² − (dxz + dyz)/2 − dz² is +0.06, with z along the axis of Vzz. These counts move charge from anions to cations, so they compare only between sites with like neighbours, and to about 0.03 electron. A positive imbalance makes Vzz more positive, but uneven p orbitals, which aren't counted, often outweigh it.", "At Ta1, Ta2, Ta3 and Ni, a coarser mesh of k-points may change the gradient by up to a quarter, or by 0.04 × 10²¹ V/m² where it is small."]}, "run_times": {"this_property": ["Our DFT code, r²SCAN single point with electric field gradients (13 atoms, 1,323 k-points): 14 s on 16 vCPUs (AMD EPYC).", "Our DFT code, r²SCAN single point with electric field gradients (13 atoms, 500 k-points): 24 s on 4 vCPUs (AMD EPYC).", "Our DFT code, r²SCAN single point (13 atoms, 500 k-points): 31 s on 4 vCPUs (AMD EPYC).", "Together these used 7.4 vCPU-minutes."]}}